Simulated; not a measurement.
{"formula": "Zn2IBr3", "space_group": "Pmm2", "property": "relaxed structure and formation energy", "method": {"name": "r²SCAN+rVV10", "program": "dft", "known_error": "On layered crystals in our tests, it missed measured formation enthalpies by 0.08 eV per atom and volumes by 1.9% on average. Its competing phases and elements may have used any of our builds. Put on one zero, their energies agreed within 0.13 meV per atom in nine of ten, but about one magnetic run in fifty ended in another state."}, "notes": ["A learned potential took the relaxation's first steps, and DFT finished it. No distortion of lower symmetry was looked for, except any that an order of spins or orbitals brings, so the crystal may be unstable against one.", "The values with spin–orbit coupling rest on a further run, with no atom moved. All the others leave it out.", "The hull is built from a list of measured and predicted phases of these elements, in the same method. Most of those were relaxed by a learned potential and then loosely by DFT, which in a few left the potential's cell as it was.", "A label such as Zn1 counts that element's sites, in the structure's order.", "The formation energy is relative to hcp Zn, solid I₂ and solid Br₂.", "Our list of phases has no other structure of this formula, so none was compared.", "The gap of a halide in r²SCAN+rVV10 is typically 25 to 35% too narrow, by our tests."], "values": {"formation_energy_eV_per_atom": -0.915, "energy_above_hull_meV_per_atom": 12, "cohesive_energy_eV_per_atom": 2.46, "band_gap_eV": 2.34, "gap_is_direct": false, "least_direct_gap_eV": 2.62, "density_g_per_cm3": 4.6, "volume_Å3_per_atom": 29.94, "magnetic_order": "none", "formation_energy_with_spin_orbit_eV_per_atom": -0.908, "band_gap_with_spin_orbit_eV": 2.31, "least_direct_gap_with_spin_orbit_eV": 2.48, "dimensions_of_bonding": 2, "is_polar": true, "nearest_neighbours_Å": {"Zn–Br": 2.42, "Zn–I": 2.59}, "neighbours": {"Zn1": "2 Br at 2.43 Å and 2 I at 2.59 Å [ZnBr₂I₂ tetrahedron, angles 100 to 113°]", "Zn2": "4 Br (2 at 2.42 and 2 at 2.44 Å) [ZnBr₄ tetrahedron]", "I": "2 Zn at 2.59 Å (100° apart)", "Br1": "2 Zn at 2.42 Å (107° apart)", "Br2": "2 Zn at 2.43 Å (107° apart)", "Br3": "2 Zn at 2.44 Å (109° apart)"}, "shortest_distances_of_other_pairs_Å": {"Zn–Zn": 3.9}, "lowest_mixture_of_other_formulas": [{"formula": "ZnBr2", "space_group": "I4_1/acd", "share_of_atoms": 0.75, "formation_energy_eV_per_atom": -1.011, "structure_is_from": "the Materials Project"}, {"formula": "ZnI2", "space_group": "I4_1/acd", "share_of_atoms": 0.25, "formation_energy_eV_per_atom": -0.673, "structure_is_from": "the Materials Project"}], "energy_above_that_mixture_meV_per_atom": 12}, "structure": {"cell": {"a": 3.902, "b": 3.973, "c": 11.589}, "sites": [["Zn", "1a", 0, 0, 0], ["Zn", "1d", 0.5, 0.5, 0.4813], ["I", "1b", 0, 0.5, 0.8568], ["Br", "1b", 0, 0.5, 0.3574], ["Br", "1c", 0.5, 0, 0.1256], ["Br", "1c", 0.5, 0, 0.6033]], "relaxed_in": "r²SCAN+rVV10", "before_relaxation": {"source": "a calculated one from the Open Quantum Materials Database", "space_group": "Pmm2", "cell": {"a": 3.965, "b": 4.048, "c": 12.733}, "sites": [["Zn", "1a", 0, 0, 0], ["Zn", "1d", 0.5, 0.5, 0.4936], ["I", "1b", 0, 0.5, 0.8691], ["Br", "1b", 0, 0.5, 0.3793], ["Br", "1c", 0.5, 0, 0.1155], ["Br", "1c", 0.5, 0, 0.6057]]}}, "notes_on_the_results": {"notes": ["Through its 2 I and 2 Br, Zn1 shares corners with 4 Zn (Zn–Br/I–Zn 100 to 107°). Through its 4 Br, Zn2 shares corners with 4 Zn (Zn–Br–Zn 107 to 109°).", "The strongest bonds, judged by their lengths, form layers, and the shortest contact between those is Br–Br at 3.87 Å.", "No moments survive from a start with parallel spins.", "The band gap is indirect, from the zone-boundary point k = (0, 0.5, 0) to Γ. The least direct gap lies at Γ. Here k is in the reciprocal axes of the conventional cell."]}, "run_times": {"relaxation_and_ground_state": ["The learned potential PET-MAD, first guess at the structure, which DFT may not use (6 atoms): 10 s on 4 vCPUs (AMD EPYC).", "r²SCAN+rVV10 single point, 2 runs (6 atoms): 9 s (32 k-points) and 16 s (50 k-points, spin-polarised) on 4 vCPUs (Intel Xeon).", "r²SCAN+rVV10 relaxation (6 atoms, 50 k-points, 7 steps): 21 s on 4 vCPUs (Intel Xeon).", "r²SCAN+rVV10 relaxation (6 atoms, 200 k-points, 2 steps): 10 s on 16 vCPUs (Intel Xeon).", "r²SCAN+rVV10 single point with band energies, 2 runs (6 atoms, 50 k-points): 10 s (bands at 21 k-points) and 25 s (bands at 101 k-points) on 4 vCPUs (Intel Xeon).", "r²SCAN+rVV10+SOC single point with band energies (6 atoms, 32 k-points, bands at 12 k-points): 21 s on 4 vCPUs (Intel Xeon).", "Together these used 10 vCPU-minutes."]}}